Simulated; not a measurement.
{"series": "Responses to fields and strains: Fluorite oxides with 4 Al on cation sites and 2 anion vacancies, in a cell of 32 formula units, stress-free", "what_changes": "the host", "about": "These values are gathered from the members' own records, and the series may have further members that aren't given here. A pair of members is compared in the methods that have both. The methods disagree on it if two put it in opposite orders, each by more than any stated margin, and it's otherwise too close to tell if one is within that margin. Signs are counted likewise. A percentage is null where the mean size is within the margin. Agreement between methods doesn't show that they're right.", "quantities": [{"quantity": "the polar phase's mean static permittivity", "methods_and_checks": ["DFT, for one domain at 0 K, from structures that the learned potential PET-MAD proposed. Each functional has its own relaxations. Against measurements, the static permittivity of stress-free cells in r²SCAN+rVV10 had errors of −31 to +145% (8 values) in HfO2 and its alloys and −11 to +27% (6 values) in ZrO2 and its alloys."], "members": [{"member": "Hf0.5Zr0.5O2", "note": "In r²SCAN+rVV10 the polar cell lies 25% of the way from the pure phase to the tetragonal phase, so its piezoelectric constants can be far from an undistorted one's. Of two searches for the stress-free polar phase, before any neutral vacancy was added, the less distorted cell was kept, which lay 25% of the way to another phase or variant. The other, at 27%, was 28 meV per formula unit lower in r²SCAN+rVV10. The polar phase's ions don't respond linearly to fields of ±1 MV/cm in r²SCAN+rVV10, so its linear values may hold only for much smaller ones. The polar phase's ions don't respond linearly to strains of ±0.5% in r²SCAN+rVV10, so its linear values may hold only for much smaller ones.", "r²SCAN+rVV10": 30.8, "PBEsol": 30.4}, {"member": "HfO2", "note": "Its own record lists a doubt. Of two searches for the stress-free polar phase, before any neutral vacancy was added, the less distorted cell was kept, which lay 17% of the way to another phase or variant. The other, at 26%, was 27 meV per formula unit lower in r²SCAN+rVV10.", "r²SCAN+rVV10": 23.3, "r²SCAN": 24.0, "PBEsol": 24.6, "LDA": 22.6, "HSE06": 23.4}, {"member": "ZrO2", "note": "No value in r²SCAN+rVV10. It relaxed to a structure nearer to the tetragonal phase."}, {"member": "Hf0.75Zr0.25O2", "r²SCAN+rVV10": 24.4, "r²SCAN": 25.7, "PBEsol": 25.6, "LDA": 24.1, "HSE06": 25.2}, {"member": "Hf0.25Zr0.75O2", "note": "Its own record lists a doubt. Of two searches for the stress-free polar phase, before any neutral vacancy was added, the less distorted cell was kept, which lay 23% of the way to another phase or variant. The other, at 30%, was 29 meV per formula unit lower in r²SCAN+rVV10.", "r²SCAN+rVV10": 29.2, "PBEsol": 30.0, "LDA": 26.1}], "agreement": {"margin": 0.3, "all methods": {"on_each_member's_sign": {"agree": 4, "disagree": 0}, "on_each_pair's_order": {"agree": 6, "disagree": 0}}, "PBEsol against r²SCAN+rVV10": {"on_each_member's_sign": {"agree": 4, "disagree": 0}, "on_each_pair's_order": {"agree": 6, "disagree": 0}, "mean_difference": 0.725, "mean_absolute_difference_as_percent_of_the_mean_size": 3.4, "mean_absolute_difference_in_changes_between_members_as_percent_of_their_mean_size": 20.1}, "LDA against r²SCAN+rVV10": {"on_each_member's_sign": {"agree": 3, "disagree": 0}, "on_each_pair's_order": {"agree": 3, "disagree": 0}, "mean_difference": -1.37, "mean_absolute_difference_as_percent_of_the_mean_size": 5.3, "mean_absolute_difference_in_changes_between_members_as_percent_of_their_mean_size": 47.5}, "r²SCAN against r²SCAN+rVV10": {"on_each_member's_sign": {"agree": 2, "disagree": 0}, "on_each_pair's_order": {"agree": 1, "disagree": 0}, "mean_difference": 1.0, "mean_absolute_difference_as_percent_of_the_mean_size": 4.2, "mean_absolute_difference_in_changes_between_members_as_percent_of_their_mean_size": 54.5}, "HSE06 against r²SCAN+rVV10": {"on_each_member's_sign": {"agree": 2, "disagree": 0}, "on_each_pair's_order": {"agree": 1, "disagree": 0}, "mean_difference": 0.45, "mean_absolute_difference_as_percent_of_the_mean_size": 1.9, "mean_absolute_difference_in_changes_between_members_as_percent_of_their_mean_size": 63.6}}}, {"quantity": "the polar phase's e33, in C/m²", "methods_and_checks": ["DFT, for one domain at 0 K, from structures that the learned potential PET-MAD proposed. Each functional has its own relaxations. Signs are for an axis along the polarisation, as counted from the fluorite structure. This quantity wasn't checked against measurements in HfO2 or ZrO2."], "members": [{"member": "Hf0.5Zr0.5O2", "note": "In r²SCAN+rVV10 the polar cell lies 25% of the way from the pure phase to the tetragonal phase, so its piezoelectric constants can be far from an undistorted one's. Of two searches for the stress-free polar phase, before any neutral vacancy was added, the less distorted cell was kept, which lay 25% of the way to another phase or variant. The other, at 27%, was 28 meV per formula unit lower in r²SCAN+rVV10. The polar phase's ions don't respond linearly to fields of ±1 MV/cm in r²SCAN+rVV10, so its linear values may hold only for much smaller ones. The polar phase's ions don't respond linearly to strains of ±0.5% in r²SCAN+rVV10, so its linear values may hold only for much smaller ones.", "PBEsol": -2.72}, {"member": "HfO2", "note": "Its own record lists a doubt. Of two searches for the stress-free polar phase, before any neutral vacancy was added, the less distorted cell was kept, which lay 17% of the way to another phase or variant. The other, at 26%, was 27 meV per formula unit lower in r²SCAN+rVV10.", "r²SCAN": -2.43, "PBEsol": -2.36, "LDA": -2.09, "HSE06": -2.35}, {"member": "ZrO2", "note": "No value in r²SCAN+rVV10. It relaxed to a structure nearer to the tetragonal phase."}, {"member": "Hf0.75Zr0.25O2", "r²SCAN": -2.58, "PBEsol": -2.28, "LDA": -2.34, "HSE06": -2.64}, {"member": "Hf0.25Zr0.75O2", "note": "Its own record lists a doubt. Of two searches for the stress-free polar phase, before any neutral vacancy was added, the less distorted cell was kept, which lay 23% of the way to another phase or variant. The other, at 30%, was 29 meV per formula unit lower in r²SCAN+rVV10.", "PBEsol": -3.06, "LDA": -2.07}]}, {"quantity": "the polar phase's d33 with its plane clamped, in pm/V", "methods_and_checks": ["DFT, for one domain at 0 K, from structures that the learned potential PET-MAD proposed. Each functional has its own relaxations. Signs are for an axis along the polarisation, as counted from the fluorite structure. This quantity wasn't checked against measurements in HfO2 or ZrO2."], "members": [{"member": "Hf0.5Zr0.5O2", "note": "In r²SCAN+rVV10 the polar cell lies 25% of the way from the pure phase to the tetragonal phase, so its piezoelectric constants can be far from an undistorted one's. Of two searches for the stress-free polar phase, before any neutral vacancy was added, the less distorted cell was kept, which lay 25% of the way to another phase or variant. The other, at 27%, was 28 meV per formula unit lower in r²SCAN+rVV10. The polar phase's softest strain has a modulus of 29 GPa in r²SCAN+rVV10 and 10 GPa in PBEsol, so the constants d that involve it are uncertain. The polar phase's ions don't respond linearly to fields of ±1 MV/cm in r²SCAN+rVV10, so its linear values may hold only for much smaller ones. The polar phase's ions don't respond linearly to strains of ±0.5% in r²SCAN+rVV10, so its linear values may hold only for much smaller ones.", "PBEsol": -8.03}, {"member": "HfO2", "note": "Its own record lists a doubt. Of two searches for the stress-free polar phase, before any neutral vacancy was added, the less distorted cell was kept, which lay 17% of the way to another phase or variant. The other, at 26%, was 27 meV per formula unit lower in r²SCAN+rVV10. The polar phase's softest strain has a modulus of 45 GPa in r²SCAN+rVV10, 29 GPa in r²SCAN, 42 GPa in PBEsol, 55 GPa in LDA and 26 GPa in HSE06, so the constants d that involve it are uncertain.", "r²SCAN": -7.33, "PBEsol": -7.17, "LDA": -5.83, "HSE06": -6.95}, {"member": "ZrO2", "note": "No value in r²SCAN+rVV10. It relaxed to a structure nearer to the tetragonal phase."}, {"member": "Hf0.75Zr0.25O2", "note": "Its own record lists a doubt. The polar phase's softest strain has a modulus of 46 GPa in r²SCAN+rVV10, 28 GPa in r²SCAN, 42 GPa in PBEsol, 53 GPa in LDA and 22 GPa in HSE06, so the constants d that involve it are uncertain.", "r²SCAN": -8.01, "PBEsol": -6.93, "LDA": -6.8, "HSE06": -8.07}, {"member": "Hf0.25Zr0.75O2", "note": "Its own record lists a doubt. Of two searches for the stress-free polar phase, before any neutral vacancy was added, the less distorted cell was kept, which lay 23% of the way to another phase or variant. The other, at 30%, was 29 meV per formula unit lower in r²SCAN+rVV10.", "PBEsol": -9.79, "LDA": -5.84}]}, {"quantity": "the tetragonal phase's mean static permittivity", "methods_and_checks": ["DFT, for one domain at 0 K, from structures that the learned potential PET-MAD proposed. Each functional has its own relaxations. Against measurements, the static permittivity of stress-free cells in r²SCAN+rVV10 had errors of −31 to +145% (8 values) in HfO2 and its alloys and −11 to +27% (6 values) in ZrO2 and its alloys."], "members": [{"member": "Hf0.5Zr0.5O2", "note": "In every method the tetragonal cell has distorted with the cell's own period, and only 38% of the Hf and Zr that could have eight bonds keep them. That can halve its permittivity.", "r²SCAN+rVV10": 24.6, "r²SCAN": 25.7, "PBEsol": 26.2, "LDA": 24.3, "HSE06": 25.4}, {"member": "HfO2", "note": "In every method the tetragonal cell has distorted with the cell's own period, and only 38 to 43% of the Hf and Zr that could have eight bonds keep them. That can halve its permittivity.", "r²SCAN+rVV10": 32.1, "r²SCAN": 29.6, "PBEsol": 32.3, "LDA": 26.4, "HSE06": 27.8}, {"member": "ZrO2", "note": "In every method the tetragonal cell has distorted with the cell's own period, and only 38 to 43% of the Hf and Zr that could have eight bonds keep them. That can halve its permittivity.", "r²SCAN+rVV10": 26.5, "r²SCAN": 27.8, "PBEsol": 28.1, "LDA": 26.0, "HSE06": 27.2}, {"member": "Hf0.75Zr0.25O2", "note": "In every method the tetragonal cell has distorted with the cell's own period, and only 48 to 62% of the Hf and Zr that could have eight bonds keep them. That can halve its permittivity.", "r²SCAN+rVV10": 39.9, "r²SCAN": 33.6, "PBEsol": 30.8, "LDA": 29.4, "HSE06": 32.5}, {"member": "Hf0.25Zr0.75O2", "note": "In every method the tetragonal cell has distorted with the cell's own period, and only 38 to 43% of the Hf and Zr that could have eight bonds keep them. That can halve its permittivity.", "r²SCAN+rVV10": 25.5, "r²SCAN": 26.7, "PBEsol": 27.1, "LDA": 25.1, "HSE06": 26.2}], "agreement": {"margin": 0.3, "all methods": {"on_each_member's_sign": {"agree": 5, "disagree": 0}, "on_each_pair's_order": {"agree": 9, "disagree": 1}}, "r²SCAN against r²SCAN+rVV10": {"on_each_member's_sign": {"agree": 5, "disagree": 0}, "on_each_pair's_order": {"agree": 10, "disagree": 0}, "mean_difference": -1.04, "mean_absolute_difference_as_percent_of_the_mean_size": 8.3, "mean_absolute_difference_in_changes_between_members_as_percent_of_their_mean_size": 50.8}, "PBEsol against r²SCAN+rVV10": {"on_each_member's_sign": {"agree": 5, "disagree": 0}, "on_each_pair's_order": {"agree": 9, "disagree": 1}, "mean_difference": -0.82, "mean_absolute_difference_as_percent_of_the_mean_size": 9.5, "mean_absolute_difference_in_changes_between_members_as_percent_of_their_mean_size": 61.3}, "LDA against r²SCAN+rVV10": {"on_each_member's_sign": {"agree": 5, "disagree": 0}, "on_each_pair's_order": {"agree": 10, "disagree": 0}, "mean_absolute_difference_as_percent_of_the_mean_size": 11.7, "mean_absolute_difference_in_changes_between_members_as_percent_of_their_mean_size": 69.1}, "HSE06 against r²SCAN+rVV10": {"on_each_member's_sign": {"agree": 5, "disagree": 0}, "on_each_pair's_order": {"agree": 10, "disagree": 0}, "mean_difference": -1.9, "mean_absolute_difference_as_percent_of_the_mean_size": 9.4, "mean_absolute_difference_in_changes_between_members_as_percent_of_their_mean_size": 57.5}}}, {"quantity": "the monoclinic phase's mean static permittivity", "methods_and_checks": ["DFT, for one domain at 0 K, from structures that the learned potential PET-MAD proposed. Each functional has its own relaxations. Against measurements, the static permittivity of stress-free cells in r²SCAN+rVV10 had errors of −31 to +145% (8 values) in HfO2 and its alloys and −11 to +27% (6 values) in ZrO2 and its alloys."], "members": [{"member": "Hf0.5Zr0.5O2", "r²SCAN+rVV10": 18.3, "r²SCAN": 18.9, "PBEsol": 19.0, "LDA": 18.0, "HSE06": 17.9}, {"member": "HfO2", "r²SCAN+rVV10": 17.2, "r²SCAN": 17.9, "PBEsol": 18.1, "LDA": 17.2, "HSE06": 17.3}, {"member": "ZrO2", "r²SCAN+rVV10": 19.5, "r²SCAN": 20.5, "PBEsol": 20.1, "LDA": 18.9, "HSE06": 19.1}, {"member": "Hf0.75Zr0.25O2", "r²SCAN+rVV10": 17.7, "r²SCAN": 18.0, "PBEsol": 18.3, "LDA": 17.3, "HSE06": 17.4}, {"member": "Hf0.25Zr0.75O2", "r²SCAN+rVV10": 18.9, "r²SCAN": 19.6, "PBEsol": 19.7, "LDA": 18.6, "HSE06": 19.0}], "agreement": {"margin": 0.2, "all methods": {"on_each_member's_sign": {"agree": 5, "disagree": 0}, "on_each_pair's_order": {"agree": 8, "disagree": 0, "too_close_to_tell": 2}}, "r²SCAN against r²SCAN+rVV10": {"on_each_member's_sign": {"agree": 5, "disagree": 0}, "on_each_pair's_order": {"agree": 9, "disagree": 0, "too_close_to_tell": 1}, "mean_difference": 0.66, "mean_absolute_difference_as_percent_of_the_mean_size": 3.6, "mean_absolute_difference_in_changes_between_members_as_percent_of_their_mean_size": 25.9}, "PBEsol against r²SCAN+rVV10": {"on_each_member's_sign": {"agree": 5, "disagree": 0}, "on_each_pair's_order": {"agree": 9, "disagree": 0, "too_close_to_tell": 1}, "mean_difference": 0.72, "mean_absolute_difference_as_percent_of_the_mean_size": 3.9, "mean_absolute_difference_in_changes_between_members_as_percent_of_their_mean_size": 13.8}, "LDA against r²SCAN+rVV10": {"on_each_member's_sign": {"agree": 5, "disagree": 0}, "on_each_pair's_order": {"agree": 9, "disagree": 0, "too_close_to_tell": 1}, "mean_difference": -0.32, "mean_absolute_difference_as_percent_of_the_mean_size": 1.7, "mean_absolute_difference_in_changes_between_members_as_percent_of_their_mean_size": 22.4}, "HSE06 against r²SCAN+rVV10": {"on_each_member's_sign": {"agree": 5, "disagree": 0}, "on_each_pair's_order": {"agree": 8, "disagree": 0, "too_close_to_tell": 2}, "mean_difference": -0.18, "mean_absolute_difference_as_percent_of_the_mean_size": 1.4, "mean_absolute_difference_in_changes_between_members_as_percent_of_their_mean_size": 25.9}}}]}